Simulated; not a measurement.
{"formula": "CaLa2Cu2", "space_group": "P4/mbm", "property": "electric field gradients and quadrupole couplings", "method": {"name": "r²SCAN", "program": "dft", "known_error": "In our tests on 74 crystals, 83 quadrupole couplings of various elements lay typically 10% from the measured ones, and within 25% four times in five, though small ones can be far off."}, "notes": ["The gradients are for atoms at rest. Vzz is the tensor's principal value of largest size. A coupling is the size of eQVzz/h, for the isotope's tabulated quadrupole moment Q (Stone, IAEA, INDC(NDS)-0833, 2021)."], "caution": "Some of these results are doubtful; see the notes after them.", "structure": {"cell": {"a": 8.308, "c": 3.943}, "sites": [["Ca", "2a", 0, 0, 0], ["La", "4h", 0.1574, 0.6574, 0.5], ["Cu", "4g", 0.3809, 0.8809, 0]], "relaxed_in": "r²SCAN", "starting_structure": "a calculated one from the Alexandria database"}, "values": {"sites": {"Ca": {"Vzz_1e21_V_per_m2": 1.21, "asymmetry": 0.0, "isotope": "43Ca", "quadrupole_coupling_size_MHz": 1.2, "highest_NQR_line_MHz": 0.257}, "La": {"Vzz_1e21_V_per_m2": -4.09, "asymmetry": 0.31, "isotope": "139La", "quadrupole_coupling_size_MHz": 20.4, "highest_NQR_line_MHz": 4.32}, "Cu": {"Vzz_1e21_V_per_m2": -4.16, "asymmetry": 0.86, "Vzz_axis": "at right angles to c (towards a neighbouring Cu)", "isotope": "63Cu", "quadrupole_coupling_size_MHz": 22.1, "highest_NQR_line_MHz": 12.4}}}, "ground_state": {"method": "r²SCAN", "program": "dft", "energy_above_hull_meV_per_atom": 49, "magnetic_order": "none"}, "notes_on_the_results": {"notes": ["By Löwdin's projections, Cu's d orbitals hold 9.70 electrons, and dxy + dx²−y² − (dxz + dyz)/2 − dz² is −0.01, with z along the axis of Vzz. These counts move charge from anions to cations, so they compare only between sites with like neighbours, and to about 0.03 electron. A positive imbalance makes Vzz more positive, but uneven p orbitals, which aren't counted, often outweigh it.", "At Ca and La, a coarser mesh of k-points may change the gradient by up to a quarter, or by 0.04 × 10²¹ V/m² where it is small.", "Where the asymmetry is near 1, Vzz's sign and axis say little."]}, "run_times": {"this_property": ["r²SCAN single point with electric field gradients, 2 runs (10 atoms): 16 s (704 k-points) and 20 s (1,372 k-points) on 16 vCPUs (AMD EPYC).", "r²SCAN single point (10 atoms, 350 k-points): 36 s on 4 vCPUs (AMD EPYC).", "Together these used 12 vCPU-minutes."]}}